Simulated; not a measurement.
{"material": "amorphous SiO₂/largely crystalline HfO₂ with an oxide layer of 75% Ga and 25% Sm", "family": "dipole layers between amorphous silica and largely crystalline hafnia", "design": {"dopant": "Ga", "codopant": "Sm", "share": 25}, "added_cations_1e14_per_cm2": {"Ga": 5.44, "Sm": 1.81}, "method": "Learned potentials made this structure. NEP89 quenched the two films, and PET-MAD relaxed them, and then, with every mass set to 25 u, melted the middle of the stack at 5000 K, held it at 3200 K for 4.5 ps, cooled it to 1400 K in 9 ps and then to 100 K, and relaxed it. r²SCAN in our DFT code at 500 eV (PAW, Γ point, dipole correction) then relaxed it for up to 12 steps, towards 0.12 eV/Å. Atoms tagged 0 stayed where the potentials put them, and those tagged 2 moved as one body. The undoped stacks' and crystalline oxides' values were calculated beforehand in our DFT code, with the same PAW files. A threshold shift is the vacuum step of a blank, which is the same stack with a layer of HfO₂, less this stack's. The learned potential is poor for open 4f shells, so it melted Y in place of Sm, and only the DFT relaxation tells the two apart. There Sm is trivalent, with its 4f electrons held in the core, so their levels are left out of the gap.", "check_against_measurements": "This method missed its check: for six elements, differences between mean shifts were 0.32 V off, where 0.25 was allowed and predicting no change gives 0.44. That supports a large change's direction, and not its size. The other quantities are unchecked. No measured shift was compared for Ga. No measured shift was compared for Sm.", "limits": "There is no silicon channel, gate metal or fixed charge, and the layer was put at the interface by hand. The potentials have no explicit long-range electrostatics. PET-MAD's energies favour large dipoles more than r²SCAN's do, so it probably exaggerates differences between layers. The slab's free faces can set its gap. The melt's height is fixed by an assumed volume for each oxide, which the added thickness mostly repeats.", "note": "This is one small glass. Its step scatters from glass to glass by 0.6 to 1.2 V, depending on the layer, so only the mean of many is a prediction. A state's shares are as our DFT code divides it among the atoms, and another division would give other shares.", "caution": "Some of these results are doubtful; see the notes after them.", "zero_of_the_shifts": "The blank only adds HfO₂ to HfO₂, which should shift nothing, yet its vacuum step lies 0.26 ± 0.05 V from that of the stack with no layer, for an unknown cause. So the zero of these shifts is unsure by about that much, and those from the blank were mostly more negative than the measured ones. This layer's mean shift is negative from the blank and positive from the stack with no layer, so the calculation doesn't show which way it moves a threshold.", "threshold_shift_of_all_cells_V": {"mean": -0.118, "standard_error": 0.086, "cells": 127, "mean_from_the_stack_with_no_layer": 0.145}, "r2SCAN": {"vacuum_step_hafnia_less_silica_eV": -1.356, "slab_gap_eV": 3.809, "highest_filled_state_shares": {"O": 0.95, "Si": 0.0, "Hf": 0.05, "Sm": 0.0, "Ga": 0.0}, "lowest_empty_state_shares": {"O": 0.53, "Si": 0.05, "Hf": 0.02, "Sm": 0.01, "Ga": 0.39}, "threshold_shift_V": -0.262, "largest_force_left_eV_per_angstrom": 0.113, "dopants": {"Ga": {"effective_coordination_number": 3.9, "oxygen_bond_angstrom": 1.854, "share_of_its_oxygens_on_Si": 0.5, "share_of_its_oxygens_on_Hf": 0.39}, "Sm": {"effective_coordination_number": 5.58, "oxygen_bond_angstrom": 2.325, "share_of_its_oxygens_on_Si": 0.18, "share_of_its_oxygens_on_Hf": 0.73}}, "Si_O_Si_bridges": 41, "oxygens_on_one_Si": 14, "O_O_bonds": 0}, "structure_from_the_learned_potentials": {"cell_angstrom": [10.5, 10.5, 29.0], "elements": "O O O O Si O Si O O O O O Si O O Si Si Si O Si Si O O O Si O Si O O Si O O O Si O O O O O Si Si O O Si O O O O O Si Si O O O O O O Si Si O Si O O O Si Si O O Si O O Si O O Hf Hf O O O O O O O O O Hf Hf O Hf O Hf Hf Hf Hf O O Hf O Hf O O O O O O O O Hf Hf O Hf Hf Hf O O O Hf O O O O O O Hf O Hf O O O O O O Hf Hf O O O Hf O O O O Hf Hf O O O Sm O O O Ga O O O O Ga Ga O Ga Ga O Sm Ga", "tags": "10110000110111101011100100001110110111110001000101110100000011100101001011211212112221121211122221221211121222221122222121121111121221211112221211111111111111111111", "positions_angstrom": [[5.245, 5.839, 9.995], [8.443, 6.073, 7.927], [6.1, 4.732, 12.328], [4.529, 4.402, 14.533], [9.724, 2.888, 8.408], [2.887, 0.908, 8.113], [4.263, 3.494, 7.08], [10.034, 6.24, 5.917], [1.069, 9.007, 10.064], [1.292, 5.952, 16.22], [4.219, 4.968, 6.414], [9.781, 6.516, 10.452], [3.484, 1.799, 9.358], [2.984, 6.625, 10.963], [8.914, 6.32, 13.032], [7.697, 0.242, 5.938], [0.848, 9.455, 11.615], [8.454, 5.959, 6.294], [8.484, 1.55, 12.216], [2.05, 2.894, 12.002], [2.569, 6.024, 12.424], [3.634, 6.554, 8.275], [2.22, 6.694, 6.111], [0.11, 0.369, 11.426], [1.938, 1.7, 7.026], [7.77, 4.581, 5.703], [6.352, 8.117, 6.197], [4.83, 7.526, 6.053], [7.691, 5.011, 10.222], [5.979, 4.813, 13.951], [6.162, 6.457, 14.34], [3.028, 2.708, 6.324], [8.921, 8.862, 9.145], [8.985, 5.559, 9.397], [8.655, 2.882, 7.221], [9.362, 1.996, 9.743], [5.436, 10.103, 12.086], [2.667, 4.366, 12.305], [7.88, 9.078, 13.457], [9.852, 1.746, 11.268], [7.491, 9.409, 8.581], [9.236, 10.458, 5.494], [0.541, 7.594, 8.012], [10.38, 6.715, 16.254], [6.641, 9.567, 5.465], [3.904, 3.24, 8.673], [10.012, 4.357, 9.043], [6.743, 9.881, 9.933], [6.643, 8.289, 7.78], [4.065, 6.934, 9.8], [6.457, 5.689, 11.034], [0.972, 6.203, 12.558], [7.672, 0.173, 7.572], [6.697, 7.203, 11.538], [0.144, 10.117, 7.779], [0.609, 8.67, 5.61], [5.844, 3.1, 6.909], [0.024, 8.908, 8.86], [0.727, 7.261, 6.411], [7.322, 1.73, 5.386], [10.082, 6.82, 12.048], [2.532, 2.23, 10.602], [4.457, 8.532, 9.979], [1.306, 0.767, 5.854], [0.179, 10.134, 6.149], [5.203, 9.882, 10.475], [0.671, 2.4, 7.827], [3.378, 6.741, 13.64], [3.73, 6.478, 6.678], [7.495, 7.1, 5.651], [4.591, 0.786, 9.945], [7.357, 3.101, 6.292], [7.7, 10.065, 18.972], [1.588, 2.143, 18.405], [7.338, 7.105, 23.186], [0.464, 3.605, 19.395], [10.301, 7.981, 15.26], [8.485, 1.855, 23.614], [10.143, 7.371, 17.801], [8.812, 3.606, 21.801], [6.938, 4.162, 17.921], [10.484, 8.83, 19.89], [3.235, 5.351, 23.612], [0.838, 3.602, 21.608], [0.798, 8.854, 23.567], [0.897, 0.149, 19.407], [8.536, 1.464, 18.446], [8.487, 8.853, 23.614], [5.631, 3.557, 19.25], [6.086, 3.607, 21.602], [6.203, 0.234, 15.876], [3.342, 1.374, 17.525], [0.904, 6.991, 19.46], [7.338, 3.605, 23.188], [3.241, 8.858, 23.611], [6.045, 8.856, 23.556], [4.677, 8.857, 22.081], [7.017, 1.966, 19.579], [9.929, 8.856, 22.092], [3.24, 1.856, 23.61], [7.593, 1.594, 16.68], [3.557, 3.605, 21.793], [6.986, 1.01, 14.154], [2.686, 2.006, 13.263], [4.872, 5.405, 19.818], [3.561, 7.106, 21.801], [2.74, 7.372, 18.948], [4.677, 1.857, 22.081], [7.34, 0.104, 23.188], [0.796, 1.857, 23.569], [9.928, 1.856, 22.093], [2.09, 3.604, 23.191], [5.791, 0.186, 19.561], [9.874, 0.463, 14.65], [8.81, 7.108, 21.796], [6.04, 5.356, 23.558], [2.09, 7.105, 23.192], [6.087, 7.104, 21.6], [0.839, 7.108, 21.607], [6.695, 7.493, 18.196], [3.56, 0.108, 21.794], [4.225, 6.485, 16.758], [4.159, 3.384, 17.821], [2.095, 0.105, 23.193], [2.233, 0.517, 16.029], [4.76, 7.156, 18.854], [9.052, 5.788, 16.179], [10.057, 1.774, 20.0], [4.576, 1.794, 19.921], [0.793, 5.36, 23.56], [4.867, 9.091, 15.106], [8.483, 5.358, 23.611], [4.674, 5.355, 22.083], [2.842, 4.923, 17.015], [6.044, 1.858, 23.555], [4.933, 8.877, 19.919], [10.149, 5.387, 19.976], [8.202, 4.041, 16.386], [10.108, 0.233, 17.812], [8.813, 0.105, 21.802], [0.839, 0.104, 21.612], [6.088, 0.104, 21.601], [8.303, 8.477, 17.954], [9.924, 5.358, 22.087], [1.799, 4.936, 18.695], [4.555, 1.42, 15.346], [2.33, 3.253, 15.941], [3.209, 10.335, 14.168], [7.095, 3.97, 14.712], [7.824, 9.285, 16.199], [9.642, 3.182, 17.82], [4.538, 7.241, 15.03], [10.226, 8.44, 12.209], [5.184, 0.328, 17.628], [2.686, 10.404, 18.754], [9.535, 3.051, 15.097], [3.608, 2.869, 14.646], [8.662, 1.824, 14.129], [0.39, 2.85, 11.925], [9.186, 9.303, 14.81], [7.417, 7.321, 13.177], [2.143, 9.56, 12.516], [0.458, 1.772, 16.227], [7.132, 0.056, 12.578]]}, "structure_after_r2SCAN": {"cell_angstrom": [10.5, 10.5, 29.0], "elements": "O O O O Si O Si O O O O O Si O O Si Si Si O Si Si O O O Si O Si O O Si O O O Si O O O O O Si Si O O Si O O O O O Si Si O O O O O O Si Si O Si O O O Si Si O O Si O O Si O O Hf Hf O O O O O O O O O Hf Hf O Hf O Hf Hf Hf Hf O O Hf O Hf O O O O O O O O Hf Hf O Hf Hf Hf O O O Hf O O O O O O Hf O Hf O O O O O O Hf Hf O O O Hf O O O O Hf Hf O O O Sm O O O Ga O O O O Ga Ga O Ga Ga O Sm Ga", "tags": "10110000110111101011100100001110110111110001000101110100000011100101001011211212112221121211122221221211121222221122222121121111121221211112221211111111111111111111", "positions_angstrom": [[5.23, 5.811, 9.92], [8.443, 6.073, 7.927], [5.995, 4.69, 12.227], [4.435, 4.414, 14.455], [9.724, 2.888, 8.408], [2.887, 0.908, 8.113], [4.263, 3.494, 7.08], [10.034, 6.24, 5.917], [1.063, 8.993, 10.052], [1.254, 5.969, 15.963], [4.219, 4.968, 6.414], [9.747, 6.521, 10.41], [3.471, 1.806, 9.35], [2.977, 6.625, 10.925], [8.866, 6.263, 12.962], [7.697, 0.242, 5.938], [0.75, 9.435, 11.579], [8.454, 5.959, 6.294], [8.386, 1.511, 12.086], [1.97, 2.911, 11.94], [2.522, 6.041, 12.371], [3.634, 6.554, 8.275], [2.22, 6.694, 6.111], [0.082, 0.375, 11.387], [1.938, 1.7, 7.026], [7.77, 4.581, 5.703], [6.352, 8.117, 6.197], [4.83, 7.526, 6.053], [7.676, 4.962, 10.19], [5.884, 4.772, 13.844], [6.138, 6.392, 14.258], [3.028, 2.708, 6.324], [8.918, 8.87, 9.148], [8.968, 5.539, 9.384], [8.655, 2.882, 7.221], [9.324, 1.966, 9.689], [5.335, 10.05, 12.046], [2.58, 4.384, 12.244], [7.766, 9.04, 13.367], [9.791, 1.731, 11.217], [7.491, 9.409, 8.581], [9.236, 10.458, 5.494], [0.541, 7.594, 8.012], [10.335, 6.72, 16.001], [6.641, 9.567, 5.465], [3.904, 3.24, 8.673], [10.012, 4.357, 9.043], [6.729, 9.871, 9.944], [6.643, 8.289, 7.78], [4.063, 6.926, 9.779], [6.426, 5.647, 10.964], [0.938, 6.271, 12.507], [7.672, 0.173, 7.572], [6.666, 7.158, 11.466], [0.144, 10.117, 7.779], [0.609, 8.67, 5.61], [5.844, 3.1, 6.909], [0.024, 8.908, 8.86], [0.727, 7.261, 6.411], [7.322, 1.73, 5.386], [10.024, 6.821, 12.004], [2.492, 2.236, 10.561], [4.436, 8.527, 9.916], [1.306, 0.767, 5.854], [0.179, 10.134, 6.149], [5.157, 9.872, 10.432], [0.671, 2.4, 7.827], [3.35, 6.756, 13.574], [3.73, 6.478, 6.678], [7.495, 7.1, 5.651], [4.594, 0.803, 9.924], [7.357, 3.101, 6.292], [7.6, 10.097, 18.807], [1.46, 2.092, 18.275], [7.12, 7.082, 22.944], [0.312, 3.592, 19.179], [10.254, 7.985, 15.012], [8.268, 1.832, 23.371], [10.137, 7.37, 17.544], [8.594, 3.583, 21.558], [6.813, 4.181, 17.714], [10.192, 8.782, 19.62], [3.018, 5.328, 23.369], [0.62, 3.579, 21.366], [0.581, 8.831, 23.324], [0.716, 0.122, 19.194], [8.398, 1.467, 18.236], [8.269, 8.83, 23.372], [5.505, 3.548, 19.031], [5.869, 3.584, 21.359], [6.142, 0.2, 15.726], [3.24, 1.329, 17.451], [0.786, 6.933, 19.221], [7.12, 3.582, 22.945], [3.024, 8.835, 23.368], [5.828, 8.833, 23.313], [4.46, 8.834, 21.838], [6.868, 1.966, 19.359], [9.712, 8.832, 21.849], [3.023, 1.832, 23.367], [7.498, 1.615, 16.468], [3.34, 3.582, 21.55], [6.851, 0.978, 13.981], [2.589, 2.008, 13.185], [4.724, 5.37, 19.61], [3.344, 7.083, 21.558], [2.648, 7.269, 18.775], [4.459, 1.834, 21.838], [7.123, 0.081, 22.945], [0.579, 1.834, 23.326], [9.711, 1.833, 21.85], [1.873, 3.581, 22.948], [5.696, 0.15, 19.34], [9.719, 0.481, 14.454], [8.592, 7.085, 21.553], [5.823, 5.333, 23.316], [1.873, 7.082, 22.949], [5.87, 7.081, 21.357], [0.622, 7.085, 21.364], [6.688, 7.528, 18.117], [3.343, 0.085, 21.551], [4.205, 6.485, 16.641], [4.03, 3.377, 17.633], [1.878, 0.082, 22.95], [2.213, 0.492, 15.907], [4.705, 7.142, 18.683], [8.999, 5.798, 15.965], [9.867, 1.765, 19.772], [4.411, 1.745, 19.654], [0.576, 5.336, 23.317], [4.92, 9.037, 15.014], [8.266, 5.335, 23.368], [4.457, 5.332, 21.84], [2.764, 4.944, 16.827], [5.827, 1.835, 23.312], [4.76, 8.882, 19.704], [9.976, 5.368, 19.736], [8.12, 4.073, 16.203], [9.953, 0.198, 17.596], [8.596, 0.082, 21.559], [0.622, 0.081, 21.369], [5.871, 0.081, 21.359], [8.318, 8.497, 17.869], [9.707, 5.335, 21.844], [1.622, 4.915, 18.452], [4.536, 1.438, 15.218], [2.224, 3.297, 15.769], [3.227, 10.265, 14.021], [6.984, 3.872, 14.553], [7.8, 9.282, 16.101], [9.519, 3.187, 17.601], [4.54, 7.209, 14.931], [10.085, 8.45, 12.126], [5.053, 0.244, 17.437], [2.495, 10.313, 18.585], [9.412, 3.104, 14.869], [3.55, 2.848, 14.558], [8.477, 1.86, 13.992], [0.315, 2.858, 11.843], [9.101, 9.311, 14.68], [7.38, 7.272, 13.104], [2.058, 9.438, 12.444], [0.376, 1.783, 16.0], [7.075, 0.002, 12.436]]}, "notes_on_the_results": {"known_limit": "Where our DFT code holds a lanthanide's 4f shell in the core, it uses pslibrary's PAW files with an added f projector. That projector was set by agreement with VASP, so a repeat in VASP isn't wholly independent. "}, "run_times": ["melt and quench of 2 cells with the learned potential PET-MAD, 64 runs (164 atoms): 2,119 to 5,181 s each on 4 vCPUs (AMD EPYC, Intel Xeon).", "r²SCAN relaxation in our DFT code, 128 runs (164 atoms): 123 to 855 s each on 16 vCPUs (AMD EPYC, Intel Xeon).", "HSE06 single point in our DFT code, 4 runs (164 atoms): 440 to 937 s each on 16 vCPUs (AMD EPYC, Intel Xeon)."]}